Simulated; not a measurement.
{"fragment": "SiH2Cl", "formula": "SiH2Cl", "covered_by": "C6H6*, 3 in the cell, or 1.7 a nm²", "abbreviations": {"C6H6": "benzene, C6H6"}, "face": "C54-TiSi₂(111)", "about": "Part of a network of reactions for the thermal atomic layer deposition of TiSi2 on itself. The slab was cut from the crystal at rev-vdW-DF2's lattice (a = 4.805, b = 8.267, c = 8.541 Å), and is 6.9 Å thick, with its lowest 42% of atoms held and Si outermost. In rev-vdW-DF2 it had the lowest surface energy of 26 endings of 9 low-index faces that aren't polar, each in its smallest cell, at chemical potentials midway between those of the film's equilibria with its two neighbouring solids. In rev-vdW-DF2's tests of this slab with Cl, CO and an adatom, a finer k-mesh than the energies' moved an energy of adsorption by up to 0.01 eV (1.1%), a wider cell (where the site was the same) by 0.006 eV (0.5%), and more held layers by 0.04 eV (3.5%), where the percentages are of those energies' mean size. The film is taken to be this form of the crystal, though it may grow in another, or be amorphous.", "method": "Plane-wave PAW DFT in our DFT code. rev-vdW-DF2 made the structures and vibrations, from starts that learned potentials proposed, and r²SCAN+rVV10, optB88-vdW and RPBE are single points on those structures. optB88-vdW is close kin to rev-vdW-DF2, so their agreement shows little. RPBE has no dispersion, so it binds large fragments too weakly, to the slab and to each other. A star marks what is adsorbed. Energies are electronic, with no zero-point energy unless they say so. PET-MAD ran with D3 dispersion. The slab is Ti32Si64, with its lowest 40 atoms held, in a cell of 1.82 nm² by 25 Å, with a dipole correction. Its k-mesh is 2×2 shifted for structures and 2×2 shifted for energies, which are extrapolated from a Gaussian smearing of 0.2 eV. Each energy had a search for lower electronic states. rev-vdW-DF2's also tested for a magnet, and the other methods have spin only where it found one. In a bond or a structure the slab's atoms are marked (s) and the layer's (l), and z is from the slab's highest atom under the layer alone. Atoms count as bonded within 1.22 times the sum of their covalent radii plus 0.1 Å, and hollows of different stacking aren't told apart. Wavenumbers are with the slab held still, so by the reduced mass the stretch of a bond to one of its atoms is too low, by up to about half where that atom is much the lighter. The layer is held still too, so the stretch of a heavy atom's bond to one of its light atoms can be several times too low. The layer's copies are spectators, and whatever the equation names is added to them. Every structure has that same count, which stay whole on the slab but are arranged anew, and its energy is taken against the layer alone, as its own search arranged it, which needn't be the lowest way. What is added can squeeze the spectators into the rest of a small cell, which can cost more than on a wide face at this coverage. Only a metal atom that is added, bare or in a complex, may bond to spectators, and not if one of its ligands is their like. Any other bond to one counts as another species, and so as another step. Whether such a layer would form, or last at a process's temperature, isn't tested here.", "the_layer_alone_in_rev-vdW-DF2": {"copies_by_their_bonds": {"no bond to the slab": 3}}, "known_errors": ["Against 9 binding energies of H, O and small molecules on Ru, Rh and Ir, derived from measurements, the mean absolute error was 0.33 eV (29% of the mean size) in rev-vdW-DF2, 0.49 (43%) in r²SCAN+rVV10, 0.33 (29%) in optB88-vdW and 0.29 (25%) in RPBE. In rev-vdW-DF2, all of them were too strong. RPBE's error is mostly that of NH₃ and two alkanes, which it binds too weakly or not at all. In rev-vdW-DF2, 7 differences between them of over 0.2 eV (0.61 on average) were 25% off, and 100% had the right sign. So rev-vdW-DF2 missed our pass mark (0.2 eV and 25%, with differences under 50% off and 85% right in sign). Trends between faces are barely tested. No measured case had a halogen, a precursor or a large ligand, or was on Mo or a compound.", "That check is of clean faces. Among spectators only two values were checked, water's binding among O on Ru and CO's barrier to burning among O on Rh (with 0.44 of a layer, against the measured 0.5), and the mean absolute error was 0.18 eV (20% of the mean size) in rev-vdW-DF2, 0.33 (37%) in r²SCAN+rVV10, 0.18 (21%) in optB88-vdW and 0.27 (30%) in RPBE. These are too few for a pass.", "A lower arrangement may exist. A fragment that is no step's reactant has seldom had such a start.", "Of 161 random states and tops on covered faces, a search twice as long from another seed found one lower by over 0.1 eV for 29 (18%), by 1.12 eV at most, and only a higher one for 25. It found one for 1 of the 2 that had none.", "In 14 random cases with no spin in the narrower cells, VASP's r²SCAN+rVV10 gave the saddles' heights over their two ends within 0.008 eV of this program's on average (1.0% of their mean size), and 0.04 eV at worst."], "search": "The learned potential PET-MAD relaxed 72 starts, and then 48 changes to the lowest. Some were set aside, as it broke up (7 starts); it bonded to a spectator (7 starts). Another learned potential relaxed the lowest again. DFT relaxed 4 of the proposed structures.", "reaction": "SiH4(g) + HCl(g) → SiH2Cl* + 1.5 H2(g)", "its_energy_eV": {"covered": {"rev-vdW-DF2": -1.54, "r²SCAN+rVV10": -1.54, "optB88-vdW": -1.58, "RPBE": -0.75, "range": "0.83 eV, 61% of their mean size (0.04 eV without RPBE)", "signs": "agree"}, "clean": {"rev-vdW-DF2": -1.35, "r²SCAN+rVV10": -1.34, "optB88-vdW": -1.35, "RPBE": -0.68}}, "rise_from_the_clean_face_eV": {"rev-vdW-DF2": -0.2, "r²SCAN+rVV10": -0.2, "optB88-vdW": -0.23, "RPBE": -0.07, "range": "0.16 eV, 91% of their mean size (0.03 eV without RPBE)", "signs": "agree"}, "in_rev-vdW-DF2": {"bonded": "Si to 2 Si and 1 Ti", "bonded_on_the_clean_face": "Si to 2 Si and 1 Ti", "bonds_to_the_slab_Å": {"Si1–Ti(s)": [2.65], "Si1–Si(s)": [2.83, 2.85]}, "own_bonds_Å": {"Si1–H2": 1.51, "Si1–H3": 1.51, "Si1–Cl4": 2.17}, "bader_charge_e": -0.42, "bader_charges_e": {"Si1": 1.64, "H2": -0.64, "H3": -0.65, "Cl4": -0.76}, "work_function_eV": {"the_layer_alone": 4.35, "with_it": 4.67}, "wavenumbers_cm-1": "48 58 112 134 233 385 404 707 774 881 2053 2064", "to_the_nearest_spectators_Å": ["H3–H(l) 2.81", "Cl4–H(l) 3.05", "Cl4–H(l) 3.14"], "structure_Å": "Si1 0.00 0.00 1.59; H2 -0.46 1.15 2.44; H3 -0.80 -1.18 2.09; Cl4 1.91 -0.36 2.57; Ti(s) -0.02 0.73 -0.96; Si(s) 0.73 -1.59 -0.63; Si(s) -2.33 0.23 -0.04; H(l) -3.28 -2.38 2.60; H(l) 1.46 2.64 2.90; H(l) 1.19 -3.35 3.16"}, "notes": ["Some of the clean face's values are from a cell of another width."], "run_times": ["a search for a fragment's layers with the learned potential PET-MAD (192 atoms): 5,663 s on 16 vCPUs (AMD EPYC).", "anneals by molecular dynamics, and relaxations with a learned potential, and not DFT (132 atoms): 143 s on one shared H100.", "relaxations with a learned potential, and not DFT, 2 runs (132 to 136 atoms): 2 to 3 s each on one shared H100.", "rev-vdW-DF2 relaxation of a slab in our DFT code, 8 runs (132 to 136 atoms): 192 to 562 s each on 16 vCPUs (AMD EPYC, Intel Xeon).", "rev-vdW-DF2 single point on a slab in our DFT code, with a search for lower electronic states, 3 runs (132 to 136 atoms): 32 to 344 s each on 16 vCPUs (AMD EPYC, Intel Xeon).", "a search for a fragment's poses with the learned potential PET-MAD (100 atoms): 168 s on 16 vCPUs (Intel Xeon).", "a search for a fragment's poses among spectators with the learned potential PET-MAD (136 atoms): 1,243 s on 16 vCPUs (Intel Xeon).", "r²SCAN+rVV10 single point on a slab in our DFT code, with a search for lower electronic states, 2 runs (132 to 136 atoms): 161 to 271 s each on 16 vCPUs (AMD EPYC, Intel Xeon).", "optB88-vdW single point on a slab in our DFT code, with a search for lower electronic states, 2 runs (132 to 136 atoms): 47 to 52 s each on 16 vCPUs (AMD EPYC).", "RPBE single point on a slab in our DFT code, with a search for lower electronic states, 2 runs (132 to 136 atoms): 23 to 50 s each on 16 vCPUs (AMD EPYC).", "rev-vdW-DF2 force constants of an adsorbate by finite differences in our DFT code (136 atoms): 719 s on 16 vCPUs (Intel Xeon)."]}